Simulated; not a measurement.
{"series": "surface segregation, as the crystal changes (dopant: Ga; face: (111); cover: H)", "what_changes": "the crystal", "about": "These values are gathered from the members' own records, and the series may have further members that aren't given here. A pair of members is compared in the methods that have both. The methods disagree on it if two put it in opposite orders, each by more than any stated margin, and it's otherwise too close to tell if one is within that margin. Signs are counted likewise. A percentage is null where the mean size is within the margin. Agreement between methods doesn't show that they're right.", "quantities": [{"quantity": "the segregation energy from a deep layer to the lowest site in the outermost layer of the atoms that it replaces, with any cover left in place, in eV", "methods_and_checks": ["Plane-wave PAW DFT on slabs in the DFT code, with no zero-point terms. The structures were relaxed with r²SCAN+rVV10, and any other method is a single point on those. This sort of step missed our check against measurements. Against 6 measured segregation enthalpies on Si(001) and Ge(001), r²SCAN+rVV10 was off by 0.29 eV on average (53% of their mean size), and too low in 4. On the same structures the error was 0.30 eV (53%) in HSE06-D3(BJ), 0.26 eV (47%) in rev-vdW-DF2, 0.28 eV (51%) in RPBE. Of 9 differences over 0.3 eV between those cases, r²SCAN+rVV10 had the right sign in 8, and was off by 0.39 eV (72%) on average. The references are all one laboratory's, from growth that may not have reached equilibrium, and no compound was checked. RPBE has no dispersion term, so can put a state that dispersion binds, as it does a large adsorbed molecule, far too high. The methods' agreement is therefore also counted without it. "], "members": [{"member": "Ge", "r²SCAN+rVV10": 0.22, "HSE06-D3(BJ)": 0.23, "rev-vdW-DF2": 0.19, "RPBE": 0.19}, {"member": "Si", "r²SCAN+rVV10": 0.26, "HSE06-D3(BJ)": 0.23, "rev-vdW-DF2": 0.22, "RPBE": 0.22}], "agreement": {"margin": 0.03, "all methods but RPBE": {"on_each_member's_sign": {"agree": 2, "disagree": 0}, "on_each_pair's_order": {"agree": 0, "disagree": 0, "too_close_to_tell": 1}}, "all methods": {"on_each_member's_sign": {"agree": 2, "disagree": 0}, "on_each_pair's_order": {"agree": 0, "disagree": 0, "too_close_to_tell": 1}}, "HSE06-D3(BJ) against r²SCAN+rVV10": {"on_each_member's_sign": {"agree": 2, "disagree": 0}, "on_each_pair's_order": {"agree": 0, "disagree": 0, "too_close_to_tell": 1}, "mean_difference": -0.01, "mean_absolute_difference_as_percent_of_the_mean_size": 8.3, "mean_absolute_difference_in_changes_between_members_as_percent_of_their_mean_size": 100.0}, "rev-vdW-DF2 against r²SCAN+rVV10": {"on_each_member's_sign": {"agree": 2, "disagree": 0}, "on_each_pair's_order": {"agree": 0, "disagree": 0, "too_close_to_tell": 1}, "mean_difference": -0.035, "mean_absolute_difference_as_percent_of_the_mean_size": 14.6, "mean_absolute_difference_in_changes_between_members_as_percent_of_their_mean_size": 25.0}, "RPBE against r²SCAN+rVV10": {"on_each_member's_sign": {"agree": 2, "disagree": 0}, "on_each_pair's_order": {"agree": 0, "disagree": 0, "too_close_to_tell": 1}, "mean_difference": -0.035, "mean_absolute_difference_as_percent_of_the_mean_size": 14.6, "mean_absolute_difference_in_changes_between_members_as_percent_of_their_mean_size": 25.0}}}, {"quantity": "the segregation energy from a deep layer to the lowest site in the second outermost layer of the atoms that it replaces, with any cover left in place, in eV", "methods_and_checks": ["Plane-wave PAW DFT on slabs in the DFT code, with no zero-point terms. The structures were relaxed with r²SCAN+rVV10, and any other method is a single point on those. This sort of step missed our check against measurements. Against 6 measured segregation enthalpies on Si(001) and Ge(001), r²SCAN+rVV10 was off by 0.29 eV on average (53% of their mean size), and too low in 4. On the same structures the error was 0.30 eV (53%) in HSE06-D3(BJ), 0.26 eV (47%) in rev-vdW-DF2, 0.28 eV (51%) in RPBE. Of 9 differences over 0.3 eV between those cases, r²SCAN+rVV10 had the right sign in 8, and was off by 0.39 eV (72%) on average. The references are all one laboratory's, from growth that may not have reached equilibrium, and no compound was checked. RPBE has no dispersion term, so can put a state that dispersion binds, as it does a large adsorbed molecule, far too high. The methods' agreement is therefore also counted without it. "], "members": [{"member": "Ge", "r²SCAN+rVV10": 0.11, "HSE06-D3(BJ)": 0.13, "rev-vdW-DF2": 0.09, "RPBE": 0.09}, {"member": "Si", "r²SCAN+rVV10": 0.12, "HSE06-D3(BJ)": 0.12, "rev-vdW-DF2": 0.1, "RPBE": 0.11}], "agreement": {"margin": 0.03, "all methods but RPBE": {"on_each_member's_sign": {"agree": 2, "disagree": 0}, "on_each_pair's_order": {"agree": 0, "disagree": 0, "too_close_to_tell": 1}}, "all methods": {"on_each_member's_sign": {"agree": 2, "disagree": 0}, "on_each_pair's_order": {"agree": 0, "disagree": 0, "too_close_to_tell": 1}}, "HSE06-D3(BJ) against r²SCAN+rVV10": {"on_each_member's_sign": {"agree": 2, "disagree": 0}, "on_each_pair's_order": {"agree": 0, "disagree": 0, "too_close_to_tell": 1}, "mean_difference": 0.01, "mean_absolute_difference_as_percent_of_the_mean_size": 8.7, "mean_absolute_difference_in_changes_between_members_as_percent_of_their_mean_size": null}, "rev-vdW-DF2 against r²SCAN+rVV10": {"on_each_member's_sign": {"agree": 2, "disagree": 0}, "on_each_pair's_order": {"agree": 0, "disagree": 0, "too_close_to_tell": 1}, "mean_difference": -0.02, "mean_absolute_difference_as_percent_of_the_mean_size": 17.4, "mean_absolute_difference_in_changes_between_members_as_percent_of_their_mean_size": null}, "RPBE against r²SCAN+rVV10": {"on_each_member's_sign": {"agree": 2, "disagree": 0}, "on_each_pair's_order": {"agree": 0, "disagree": 0, "too_close_to_tell": 1}, "mean_difference": -0.015, "mean_absolute_difference_as_percent_of_the_mean_size": 13.0, "mean_absolute_difference_in_changes_between_members_as_percent_of_their_mean_size": null}}}, {"quantity": "the segregation energy from a deep layer to a bare top site, whose covering atom goes to the gas as half a molecule, in eV", "methods_and_checks": ["Plane-wave PAW DFT on slabs in the DFT code, with no zero-point terms. The structures were relaxed with r²SCAN+rVV10, and any other method is a single point on those. This sort of step missed our check against measurements. Against 6 measured segregation enthalpies on Si(001) and Ge(001), r²SCAN+rVV10 was off by 0.29 eV on average (53% of their mean size), and too low in 4. On the same structures the error was 0.30 eV (53%) in HSE06-D3(BJ), 0.26 eV (47%) in rev-vdW-DF2, 0.28 eV (51%) in RPBE. Of 9 differences over 0.3 eV between those cases, r²SCAN+rVV10 had the right sign in 8, and was off by 0.39 eV (72%) on average. The references are all one laboratory's, from growth that may not have reached equilibrium, and no compound was checked. RPBE has no dispersion term, so can put a state that dispersion binds, as it does a large adsorbed molecule, far too high. The methods' agreement is therefore also counted without it. "], "members": [{"member": "Ge", "r²SCAN+rVV10": 0.28, "HSE06-D3(BJ)": 0.07, "rev-vdW-DF2": 0.36, "RPBE": 0.31}, {"member": "Si", "r²SCAN+rVV10": 0.05, "HSE06-D3(BJ)": -0.25, "rev-vdW-DF2": 0.07, "RPBE": 0.0}], "agreement": {"margin": 0.03, "all methods but RPBE": {"on_each_member's_sign": {"agree": 1, "disagree": 1}, "on_each_pair's_order": {"agree": 1, "disagree": 0}}, "all methods": {"on_each_member's_sign": {"agree": 1, "disagree": 1}, "on_each_pair's_order": {"agree": 1, "disagree": 0}}, "HSE06-D3(BJ) against r²SCAN+rVV10": {"on_each_member's_sign": {"agree": 1, "disagree": 1}, "on_each_pair's_order": {"agree": 1, "disagree": 0}, "mean_difference": -0.255, "mean_absolute_difference_as_percent_of_the_mean_size": 154.5, "mean_absolute_difference_in_changes_between_members_as_percent_of_their_mean_size": 39.1}, "rev-vdW-DF2 against r²SCAN+rVV10": {"on_each_member's_sign": {"agree": 2, "disagree": 0}, "on_each_pair's_order": {"agree": 1, "disagree": 0}, "mean_difference": 0.05, "mean_absolute_difference_as_percent_of_the_mean_size": 30.3, "mean_absolute_difference_in_changes_between_members_as_percent_of_their_mean_size": 26.1}, "RPBE against r²SCAN+rVV10": {"on_each_member's_sign": {"agree": 1, "disagree": 0, "too_close_to_tell": 1}, "on_each_pair's_order": {"agree": 1, "disagree": 0}, "mean_difference": -0.01, "mean_absolute_difference_as_percent_of_the_mean_size": 24.2, "mean_absolute_difference_in_changes_between_members_as_percent_of_their_mean_size": 34.8}}}]}